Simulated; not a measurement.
{"formula": "RhIrGaAl", "space_group": "P4mm", "property": "Mössbauer parameters", "of": {"nucleus": "193Ir"}, "method": {"name": "r²SCAN", "program": "dft", "known_error": "These runs use's own PAW data, which differ from the ground state's."}, "notes": ["Spin–orbit coupling is left out, which can move the gradients at and beside Ir. In our tests it moved some heavy elements' by next to nothing, and Bi's in Bi₂Se₃ by over half."], "structure": {"cell": {"a": 2.998, "c": 5.996}, "sites": [["Rh", "1a", 0, 0, 0], ["Ir", "1a", 0, 0, 0.4969], ["Ga", "1b", 0.5, 0.5, 0.7538], ["Al", "1b", 0.5, 0.5, 0.2467]], "relaxed_in": "r²SCAN", "starting_structure": "a calculated one from the Open Quantum Materials Database"}, "values": {"sites": {"Ir": {"isomer_shift_mm_per_s": -0.87, "quadrupole_splitting_mm_per_s": -0.41, "Vzz_1e21_V_per_m2": -2.65, "asymmetry": 0, "Vzz_axis": "along c"}}}, "ground_state": {"method": "r²SCAN", "program": "dft", "energy_above_hull_meV_per_atom": 40, "magnetic_order": "none"}, "notes_on_the_results": {"notes": ["The parameters are for atoms at rest. Velocities are for the γ ray of 73 keV. The splitting has the sign of eQVzz, for the ground level's tabulated quadrupole moment Q of +751 mb (Stone, IAEA, INDC(NDS)-0833, 2021).", "By Löwdin's projections in the DFT code, Ir's d orbitals hold 8.17 electrons, and dxy + dx²−y² − (dxz + dyz)/2 − dz² is −0.05, with z along the axis of Vzz. These counts move charge from anions to cations, so they compare only between sites with like neighbours, and to about 0.03 electron. A positive imbalance makes Vzz more positive, but uneven p orbitals, which aren't counted, often outweigh it.", "The isomer shift is against Ir metal, from the density at the nucleus by a straight line that is fitted to the measured shifts of 7 sites. So few sites make the known error itself unsure, and five of them are complex ions, which we calculated in salts of our own choice."]}, "run_times": {"this_property": ["r²SCAN single point with electric field gradients (4 atoms, 17,576 k-points): 2.4 min on 4 vCPUs (Intel Xeon).", "r²SCAN single point with electric field gradients on a coarser k-mesh as a check (4 atoms, 7,056 k-points): 26 s on 4 vCPUs (Intel Xeon).", "r²SCAN single point (4 atoms, 3,872 k-points): 19 s on 4 vCPUs (AMD EPYC).", "Together these used 13 vCPU-minutes."]}}